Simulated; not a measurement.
{"formula": "Sr3B2S6", "space_group": "C2/c", "property": "point defect", "of": {"defect": "B on S's site", "site": ["S", "8f", 0.2218, 0.3069, 0.7801]}, "method": {"name": "HSE06 supercell at one k-point, with the atoms held where r²SCAN left them after a search in PBEsol, and corrected for its size, with a higher spin's energy counted from its closed shell's by a second code", "program": "VASP 6.6.1, with our DFT code for the band gap and the permittivities, our DFT code for the energy of a higher spin against its closed shell, and pydefect 0.10.1 for the correction", "known_error": "This sort of defect wasn't checked systematically, but donors' levels deeper than 0.1 eV were 0.3 eV from measured ones on average, and anion vacancies' 0.5 eV. None of those checks against measurement had a state whose energy was counted from its closed shell's by a second code, as one is here."}, "notes": ["VASP then ran HSE06 on six of the defect's structures and on the perfect cell, with the atoms held. Those are the states that were stable in r²SCAN or might become so, and the hybrid hasn't tested any other charge. The valence-band top is the perfect cell's highest level, moved by r²SCAN's step from its k-point to the true top, and the gap of 3.3 eV is HSE06's by our DFT code.", "The remaining notes are on the crystal's structure and ground state.", "The gap in r²SCAN is typically 20 to 30% too narrow, by our tests."], "caution": "Some of these results are doubtful; see the notes after them.", "values": {"host_band_gap_eV": 3.3, "stable_charges": null, "transition_levels": [{"charges": "+3/+2", "above_valence_band_eV": null, "below_conduction_band_eV": null}, {"charges": "+2/+1", "above_valence_band_eV": null, "below_conduction_band_eV": null}, {"charges": "+1/0", "above_valence_band_eV": null, "below_conduction_band_eV": null}, {"charges": "0/-1", "above_valence_band_eV": 2.58, "below_conduction_band_eV": 0.72}]}, "structure": {"cell": {"a": 10.241, "b": 6.646, "c": 15.512, "beta": 102.3}, "sites": [["Sr", "4e", 0, 0.0192, 0.25], ["Sr", "8f", 0.1628, 0.4862, 0.5868], ["B", "8f", 0.1386, 0.3967, 0.8649], ["S", "8f", 0.0744, 0.2027, 0.9294], ["S", "8f", 0.111, 0.3416, 0.3923], ["S", "8f", 0.2218, 0.3069, 0.7801]], "relaxed_in": "r²SCAN", "starting_structure": "a measured one from the Crystallography Open Database"}, "ground_state": {"method": "r²SCAN", "program": "our DFT code", "energy_above_hull_meV_per_atom": 0, "magnetic_order": "none"}, "notes_on_the_results": {"notes": ["Charges from +3 to −3 were calculated, in a supercell of 66 atoms whose images lie 10.2 Å apart. There, at one mean-value k-point, away from Γ, VASP relaxed 25 defect structures with PBEsol, and then, with r²SCAN, the best at each charge that the defect held. A relaxation stops, often at its first step in the second functional, once it is predicted to gain under 4 meV more in the first or 8 meV in the second, and that gain is counted. One that runs out of steps may have up to 50 meV left. The size correction (after Kumagai and Oba) uses a static permittivity of 8.8 to 9.2 by axis. Of three sites it is on the one that is lowest at a charge of −3, by 0.03 and 0.28 eV in PBEsol. Its other charges were started only there, and on another site its levels may differ.", "The level (0/−1) lies 2.58 eV above the valence-band top and 0.72 eV below the conduction-band bottom.", "At a charge of −1, it has 1 B at 1.63 Å and 1 S at 1.92 Å, where S had 1 B at 1.81 Å, and lies 0.3 Å off the site, and one S atom has moved 1.3 Å towards the defect's site. At a charge of 0, with one unpaired electron and 66% of the atoms' spin on one B, it has 1 B at 1.61 Å and 1 S at 1.88 Å, where S had 1 B at 1.81 Å, and lies 0.3 Å off the site, and one S atom has moved 1.4 Å towards the defect's site. At a charge of +1, with two unpaired electrons and 44% of the atoms' spin on one B, it has 1 B at 1.67 Å and 1 S at 1.86 Å, where S had 1 B at 1.81 Å, and one S atom has moved 1.5 Å towards the defect's site. At a charge of +2, with one unpaired electron and 51% of the atoms' spin on one B, it has 1 B at 1.70 Å and 2 S at 1.91 to 1.96 Å, where S had 1 B at 1.81 Å, and lies 0.7 Å off the site, and one S atom has moved 1.6 Å towards the defect's site. At a charge of +3, it has 1 B at 1.78 Å and 3 S at 1.99 to 2.08 Å, where S had 1 B at 1.81 Å, and lies 1.0 Å off the site, and 2 S atoms have moved 1.2 to 1.6 Å towards the defect's site.", "Where a closed shell's last filled and first empty orbitals lay close in energy and were at least partly localised, our DFT code relaxed it in r²SCAN both without spin and as a triplet. For the charge of +1, where they lay 0.95 eV apart, the triplet was then relaxed in VASP too, and there it lies 0.42 eV lower than the closed shell, and so takes its place. Our DFT code then ran HSE06 on both spins, each held at its own structure in r²SCAN. The higher spin's energy is VASP's for the closed shell plus our DFT code's difference, and its atoms' spins are our DFT code's, by Hirshfeld's partition. In HSE06 the triplet at +1 is 0.34 eV lower than the closed shell, and takes its place. No state with opposed spins and no net moment was sought.", "No charge more positive than +3 was calculated, though it may reach one, so a level may be missing. Each charge's spin was chosen at a k-point that splits degenerate levels, and in PBEsol unless another came close there or a triplet was run as above, so a higher one may be the true one. Only the nearest neighbours are listed, so longer bonds may be left out.", "The study in r²SCAN has these doubts, which the hybrid hasn't tested. A separate search, for the crystal's doping limits, found this defect lower, with a formation energy at the valence-band top of 1.11 eV at a charge of +3, 1.85 eV at +2 and 2.29 eV at +1, though perhaps on another site. So a stable charge or a level may be missing or wrong here.", "HSE06 often makes so wide a gap too narrow, by a few tenths of an eV or, in the widest, by over 2 eV, so levels may lie further from one edge or both than is given, and one just inside the true gap may be missed.", "At some charges this defect may have a lower structure than the one that is described here, on this site or another. So the values that this is likeliest to change aren't given, and the others are for the structures that were found."]}, "run_times": {"this_property": ["Our DFT code, r²SCAN single point (22 atoms, 24 k-points): 12 s on 4 vCPUs (AMD EPYC).", "Our DFT code, HSE06 single point with band energies (22 atoms, 30 k-points, bands at 4 k-points): 2.3 min on 32 vCPUs (AMD EPYC).", "Our DFT code, r²SCAN single point with band energies (22 atoms, 36 k-points, bands at 4 k-points): 18 s on 4 vCPUs (AMD EPYC).", "Our DFT code, r²SCAN DFPT Γ-point phonons, permittivity and Born charges with their ground state (22 atoms, 32 k-points, further k-points of its own for the field's response): 81 s on 16 vCPUs (AMD EPYC).", "pydefect, finite-size charge corrections, 37 runs: 2 to 4 s each on 4 vCPUs (AMD EPYC), summing to 93 s.", "Our DFT code, r²SCAN relaxation of a supercell's atoms, to compare its spins, 4 runs (66 atoms, 1 k-point): from 83 s (2 steps) to 5.6 min (spin-polarised, 6 steps) on 4 vCPUs (Intel Xeon), summing to 13 min.", "Our DFT code, HSE06 single point of a supercell, to compare its spins, 2 runs (66 atoms, 1 k-point): 64 s and 1.7 min (spin-polarised) on 4 vCPUs (Intel Xeon).", "Its runs, timed or not, include those on the perfect crystal, and the semilocal search for the defect's structures."]}}